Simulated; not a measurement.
{"material": "amorphous ZrO₂", "defect": "Co in place of Zr", "method": "These results are calculated by density functional theory, in the hybrid HSE06 unless a key names another functional. The film is modelled by 6 periodic cells, with no surface, which were chosen from 12 for a low energy and a wide gap. First the learned potential PET-MAD-S 1.6 quenched them from the melt at about 70 K/ps, with springs to keep hot anions from pairing. r²SCAN then aged each by keeping whichever of over 100 local disturbances lowered it, and r²SCAN+rVV10 relaxed it to zero stress. Plain r²SCAN then relaxed its atoms once more. Each site is a random Zr atom of a cell. The film only relaxes about the defect, and isn't melted or annealed with it, so an impurity that was there during growth may be bonded otherwise. Our plane-wave PAW DFT code relaxed each charge at fixed volume and spin, first in r²SCAN (500 eV) from distorted starts and from the neighbouring charges' structures, and then in HSE06 (450 eV) from the best of those, at Γ. Spin–orbit coupling and zero-point motion are left out. Charged cells have Kumagai and Oba's correction, and vertical levels that of Gake et al., both in our own code, with the film's dielectric constants from perturbation theory in r²SCAN, at Γ in one to three of its cells.", "known_error": "In our tests, mostly on vacancies, H and main-group guests in oxides and nitrides, a site's thermodynamic level in HSE06 moved by 0.05 eV in VASP at the same structures (root mean square), by 0.2 in a cell four times as large, and by 0.2 with 60% more starts, which moved a mean of six sites by 0.1. Most hardly moved, and a few by 1 eV or more. Those starts moved HSE06's vertical levels by 0.4 eV, and formation energies in both HSE06 and r²SCAN by 0.2, apart from two sites in Si₃N₄. Where we compared them, HSE06's gaps of such cells lay from about 1.5 eV under measured ones (SiO₂ and AlN) to about 1 over (Nb₂O₅), so whether a level near an edge is in a real film's gap isn't settled.", "check_against_measurements": "In HSE06, eleven vertical levels in amorphous oxides were 0.9 eV from measured absorption, photoemission and detrapping energies (root mean square), which misses our bar of 0.6, though an absorption also has the attraction that these leave out. The error in a change was 1.2 eV, against 2.1 for predicting none. HSE06's thermodynamic levels in two silicate glasses failed against redox potentials in melts: under 80% of pairs were in order, and changes were worse than predicting none. A melt compensates each charge and these cells don't, and the errors follow the defect's charge, by about 1 eV for each unit.", "definitions": "A level is the Fermi level at which two relaxed charges are equal in energy, whatever barrier lies between them. A vertical level keeps the atoms of its first charge, and has no attraction between electron and hole. Each method's edges are its own highest filled and lowest empty levels of the same cell with nothing added. They can be tail states, and they and the film's own traps can lie on the miscoordinated atoms that a fast quench leaves. U is the level at which a charge gains an electron less that at which it loses one. It is given only at sites where every carrier is on or beside the defect, and the spin on the Co changes in both steps with no bond between anions made or broken, so its mean needn't be the difference of the mean levels. A carrier counts as spread if under about half of it lies in a sphere of 15 atoms' volume. So small a cell can't hold a shallow, hydrogen-like state. A state with no unpaired electron is spin-restricted. Each method has its own state of each charge, which is the lowest that it found, except that one with a spread carrier has to be 0.7 eV lower to count, and one with a carrier trapped elsewhere 0.5 eV. Charges that weren't tried can be lower, as the film itself can trap further carriers. A bond is any contact within 0.45 Å of the covalent radii's sum that no third atom bridges at over 80°. Formation energies have the Fermi level at the method's own valence edge, and exchange atoms with fcc Co and ω-Zr. They leave out what the glass itself gained, where undoing the defect shows a gain. If the Co held all the change, its formal valence would be the charge plus 4. An atom's spin or share is that in its Voronoi cell.", "charges_tried": ["+1", "0", "−1", "−2", "−3"], "site": "2 of 6", "place_angstrom": [4.92, 5.52, 9.45], "bonds_of_the_Zr_that_was_there_in_r2scan": "O at 2.05, O at 2.09, O at 2.14, O at 2.15, O at 2.19, O at 2.23, O at 2.27 Å", "the_host_cells_atoms_by_number_of_bonds_in_r2scan": {"O": {"2": 3, "3": 43, "4": 26}, "Zr": {"5": 1, "6": 15, "7": 16, "8": 4}}, "structure_before_relaxing_made_from_the_r2scan_host": {"lattice_angstrom": [[10.861, 0.151, -0.11], [0.15, 10.76, 0.045], [-0.113, 0.045, 11.464]], "positions_angstrom": {"O1": [0.73, 4.31, 7.29], "O2": [6.19, 6.11, 2.67], "O3": [8.78, 1.59, 7.95], "O4": [4.35, 8.71, 2.46], "O5": [4.2, 3.57, 3.59], "O6": [9.13, 3.8, 9.23], "O7": [7.6, 9.47, 9.8], "O8": [1.07, 7.69, 3.89], "O9": [5.86, 8.81, 6.15], "O10": [7.68, 1.45, 10.52], "O11": [7.83, 4.8, 4.19], "O12": [6.76, 4.52, 10.33], "O13": [4.13, 9.44, 11.27], "O14": [4.54, 1.29, 11.32], "O15": [1.92, 7.58, 10.97], "O16": [0.41, 2.26, 9.18], "O17": [2.06, 2.89, 0.31], "O18": [6.11, 3.83, 1.19], "O19": [1.89, 5.22, 5.14], "O20": [6.24, 3.5, 5.52], "O21": [0.19, 0.56, 0.43], "O22": [4.6, 7.07, 7.99], "O23": [7.41, 7.14, 4.8], "O24": [0.77, 10.2, 3.79], "O25": [3.66, 10.44, 4.67], "O26": [0.07, 10.2, 6.84], "O27": [3.08, 10.4, 7.68], "O28": [3.69, 4.33, 6.91], "O29": [3.76, 1.9, 5.94], "O30": [10.2, -0.07, 9.42], "O31": [2.92, 2.02, 8.66], "O32": [1.68, 2.32, 4.25], "O33": [6.6, 6.89, 9.81], "O34": [0.8, 1.76, 6.66], "O35": [5.22, 6.02, 5.3], "O36": [10.17, 5.62, 4.28], "O37": [10.24, 1.79, 2.98], "O38": [8.07, 9.63, 7.39], "O39": [2.84, 6.3, 2.16], "O40": [9.06, 10.29, 1.9], "O41": [8.75, 6.04, 10.92], "O42": [6.71, 9.46, 3.83], "O43": [2.85, 5.44, 9.22], "O44": [2.15, 10.86, 10.16], "O45": [7.63, 2.49, 3.04], "O46": [9.8, 7.99, 6.16], "O47": [0.65, 5.04, 10.47], "O48": [8.58, 4.92, 1.79], "O49": [0.96, 8.74, 9.03], "O50": [7.55, 6.92, 7.42], "O51": [1.6, 6.89, 7.17], "O52": [6.26, 4.65, 7.89], "O53": [5.37, 1.07, 2.92], "O54": [9.03, 4.99, 6.86], "O55": [10.57, 6.73, 1.85], "O56": [10.1, 6.87, 8.51], "O57": [10.09, 3.06, 0.39], "O58": [6.09, 0.96, 6.67], "O59": [9.24, 8.35, 3.64], "O60": [0.41, 4.04, 2.4], "O61": [6.71, 10.44, 1.16], "O62": [7.72, 7.58, 1.28], "O63": [10.16, 8.82, 0.2], "O64": [8.83, 10.87, 4.72], "O65": [4.8, 6.33, 11.43], "O66": [9.67, 2.81, 5.3], "O67": [4.3, 3.73, 10.22], "O68": [3.55, 7.81, 4.91], "O69": [1.77, 8.99, 1.58], "O70": [2.76, 0.76, 2.15], "O71": [5.67, 1.89, 8.96], "O72": [5.43, 10.08, 8.53], "Zr73": [6.92, 5.76, 0.53], "Zr74": [5.48, 7.71, 4.08], "Zr75": [2.1, 3.29, 6.04], "Zr76": [3.45, 6.35, 6.39], "Zr77": [9.7, 1.86, 10.3], "Zr78": [2.2, 3.52, 9.95], "Zr79": [5.98, 2.73, 10.94], "Zr80": [10.01, 8.99, 7.95], "Zr81": [4.66, 10.47, 6.44], "Zr82": [8.51, 6.56, 3.11], "Zr83": [-0.11, 6.03, 6.3], "Zr84": [7.44, 0.43, 2.96], "Zr85": [0.94, 1.93, 1.68], "Zr86": [8.24, 5.58, 8.99], "Zr87": [8.14, 9.26, 0.3], "Zr88": [8.09, 9.03, 5.37], "Zr89": [9.41, 3.56, 3.41], "Zr90": [4.7, 10.61, 1.38], "Zr91": [6.38, 8.25, 8.31], "Zr92": [7.22, 0.53, 8.55], "Zr93": [1.25, 6.65, 9.27], "Zr94": [5.25, 2.88, 7.09], "Zr95": [7.05, 5.39, 6.02], "Zr96": [2.51, 9.1, 3.61], "Zr97": [10.63, 8.91, 2.32], "Zr98": [10.33, 5.08, 0.46], "Zr99": [10.6, 0.93, 4.9], "Zr100": [3.9, 0.38, 9.58], "Zr101": [9.94, 3.18, 7.4], "Zr102": [0.9, 9.53, 11.03], "Zr103": [3.56, 7.54, 0.77], "Zr104": [1.12, 0.43, 8.23], "Zr105": [6.09, 3.96, 3.24], "Zr106": [1.28, 5.77, 3.23], "Zr107": [3.61, 1.68, 3.81], "Co108": [4.92, 5.52, 9.45]}}, "gap_in_hse06_ev": 5.35, "gap_in_r2scan_ev": 4.2, "levels": [{"charges": "+1/0", "above_valence_edge_in_hse06_ev": 1.88, "below_conduction_edge_in_hse06_ev": 3.47, "above_valence_edge_in_r2scan_ev": 0.47}, {"charges": "0/−1", "above_valence_edge_in_hse06_ev": 1.13, "below_conduction_edge_in_hse06_ev": 4.22, "above_valence_edge_in_r2scan_ev": 0.99}, {"charges": "−1/−2", "above_valence_edge_in_hse06_ev": 2.2, "below_conduction_edge_in_hse06_ev": 3.15, "above_valence_edge_in_r2scan_ev": 1.87}, {"charges": "−2/−3", "above_valence_edge_in_hse06_ev": 4.83, "below_conduction_edge_in_hse06_ev": 0.52, "above_valence_edge_in_r2scan_ev": 3.67}, {"charges": "+1/−1", "above_valence_edge_in_hse06_ev": 1.5, "below_conduction_edge_in_hse06_ev": 3.84, "above_valence_edge_in_r2scan_ev": 0.73}], "vertical_levels": [{"from_charge": "+1", "to_charge": "0", "above_valence_edge_in_hse06_ev": 3.26, "below_conduction_edge_in_hse06_ev": 2.09}, {"from_charge": "0", "to_charge": "−1", "above_valence_edge_in_hse06_ev": 2.62, "below_conduction_edge_in_hse06_ev": 2.73}, {"from_charge": "−1", "to_charge": "−2", "above_valence_edge_in_hse06_ev": 3.72, "below_conduction_edge_in_hse06_ev": 1.63}, {"from_charge": "−2", "to_charge": "−1", "above_valence_edge_in_hse06_ev": 1.13, "below_conduction_edge_in_hse06_ev": 4.22}, {"from_charge": "−3", "to_charge": "−2", "above_valence_edge_in_hse06_ev": 3.5, "below_conduction_edge_in_hse06_ev": 1.85}], "u_by_charge_in_hse06_ev": {"−1": 1.08, "−2": 2.63}, "states_in_hse06": [{"charge": "+1", "unpaired_electrons": 2, "carriers": "on or beside the defect", "lowest_of_the_charges_tried_at_fermi_levels": "below 1.50 eV", "formation_energy_in_r2scan_ev": 8.47, "correction_included_in_hse06_ev": -0.06, "bonds_of_the_added_Co": "O at 1.85, O at 1.85, O at 1.91, O at 1.92, O at 1.96 Å", "new_bonds_between_anions": ["O12–O67 at 1.44 Å"], "atoms_with_most_spin": [{"atom": "Co108", "spin": 1.86}], "other_minima": [{"uncorrected_energy_over_this_in_hse06_ev": 0.89, "unpaired_electrons": 2, "carriers": "some trapped elsewhere in the film"}, {"uncorrected_energy_over_this_in_hse06_ev": 0.91, "unpaired_electrons": 4, "carriers": "some trapped elsewhere in the film"}, {"uncorrected_energy_over_this_in_hse06_ev": 1.44, "unpaired_electrons": 4}, {"uncorrected_energy_over_this_in_hse06_ev": 1.44, "unpaired_electrons": 2}], "unpaired_electrons_tried_in_either_method": [0, 2, 4], "starts": {"HSE06": 7, "r²SCAN": 24}, "largest_force_ev_per_angstrom": 0.03, "relaxed_positions_of_atoms_that_moved_over_0.15_angstrom": {"O5": [4.27, 3.57, 3.42], "O7": [7.84, 9.26, 9.66], "O9": [5.64, 8.79, 6.23], "O10": [7.76, 1.26, 10.59], "O12": [6.74, 4.36, 10.25], "O13": [4.03, 9.58, 11.32], "O20": [6.1, 3.56, 5.44], "O22": [4.46, 7.09, 8.13], "O26": [-0.15, 10.17, 6.89], "O27": [3.08, 10.58, 7.72], "O31": [3.21, 2.32, 8.87], "O32": [1.8, 2.53, 4.26], "O33": [6.39, 6.76, 9.79], "O35": [5.25, 6.12, 5.42], "O38": [7.98, 9.65, 7.28], "O41": [8.56, 5.89, 10.9], "O43": [2.91, 5.37, 9.51], "O52": [6.68, 4.43, 7.75], "O56": [10.06, 6.9, 8.67], "O65": [4.75, 6.49, 11.55], "O67": [5.33, 4.28, 9.99], "O71": [5.78, 1.89, 9.08], "Zr74": [5.47, 7.79, 4.21], "Zr78": [1.96, 3.52, 9.89], "Zr79": [6.16, 2.5, 11.03], "Zr80": [9.78, 8.9, 8.16], "Zr88": [8.24, 8.99, 5.34], "Zr94": [5.3, 3.0, 7.18], "Zr103": [3.47, 7.64, 0.86], "Zr104": [0.98, 0.27, 8.15], "Co108": [4.63, 6.04, 9.65]}}, {"charge": "0", "unpaired_electrons": 3, "carriers": "on or beside the defect", "formation_energy_in_r2scan_ev": 8.94, "bonds_of_the_added_Co": "O at 1.75, O at 1.76, O at 1.82, O at 1.92, O at 1.99 Å", "atoms_with_most_spin": [{"atom": "Co108", "spin": 2.46}, {"atom": "O22", "spin": 0.2, "from_the_added_atom_angstrom": 1.8, "bonds": "Co at 1.76, Zr at 2.20, Zr at 2.28 Å"}, {"atom": "O67", "spin": 0.17, "from_the_added_atom_angstrom": 1.7, "bonds": "Co at 1.75, Zr at 2.12, Zr at 2.22 Å"}, {"atom": "O65", "spin": 0.16, "from_the_added_atom_angstrom": 2.0, "bonds": "Zr at 1.99, Co at 1.99, Zr at 2.10 Å"}], "other_minima": [{"uncorrected_energy_over_this_in_hse06_ev": 0.35, "unpaired_electrons": 1}, {"uncorrected_energy_over_this_in_hse06_ev": 0.49, "unpaired_electrons": 5}], "unpaired_electrons_tried_in_either_method": [1, 3, 5], "starts": {"HSE06": 3, "r²SCAN": 30}, "largest_force_ev_per_angstrom": 0.016, "relaxed_positions_of_atoms_that_moved_over_0.15_angstrom": {"O5": [4.4, 3.46, 3.21], "O7": [8.09, 9.6, 9.57], "O9": [5.06, 8.44, 6.74], "O10": [7.62, 1.56, 10.42], "O12": [6.36, 4.96, 10.05], "O13": [3.96, 9.56, 11.29], "O14": [4.7, 1.39, 11.3], "O18": [6.34, 3.91, 0.98], "O19": [1.98, 5.34, 5.22], "O20": [6.13, 3.53, 5.28], "O22": [4.7, 6.72, 8.53], "O26": [-0.14, 10.24, 6.93], "O32": [1.9, 2.69, 4.22], "O33": [6.77, 7.68, 10.5], "O37": [10.44, 1.78, 3.06], "O38": [7.78, 9.53, 7.24], "O40": [9.0, 10.13, 1.9], "O41": [8.56, 5.75, 10.96], "O42": [6.62, 9.38, 4.13], "O43": [2.74, 5.44, 9.39], "O45": [7.73, 2.34, 2.96], "O46": [9.83, 7.93, 6.38], "O48": [8.68, 4.83, 1.92], "O50": [7.31, 6.8, 7.66], "O51": [1.71, 6.87, 7.3], "O52": [6.78, 4.21, 7.66], "O53": [5.4, 0.92, 2.93], "O54": [9.16, 5.1, 6.87], "O56": [9.95, 7.0, 8.8], "O59": [9.38, 8.26, 3.72], "O61": [6.67, 10.22, 1.14], "O62": [7.9, 7.5, 1.44], "O67": [4.18, 3.82, 10.3], "O68": [3.58, 7.69, 4.76], "O72": [5.49, 10.12, 8.79], "Zr73": [6.81, 5.97, 0.47], "Zr76": [3.64, 6.5, 6.52], "Zr78": [2.01, 3.54, 9.9], "Zr79": [6.02, 2.88, 10.75], "Zr80": [9.77, 9.05, 8.23], "Zr83": [0.04, 6.05, 6.27], "Zr84": [7.38, 0.29, 2.95], "Zr87": [8.1, 9.08, 0.18], "Zr88": [8.32, 8.94, 5.35], "Zr91": [6.3, 8.23, 8.57], "Zr92": [7.16, 0.58, 8.42], "Zr105": [6.28, 3.87, 3.09], "Co108": [4.53, 5.43, 9.72]}}, {"charge": "−1", "unpaired_electrons": 2, "carriers": "on or beside the defect", "lowest_of_the_charges_tried_at_fermi_levels": "above 1.50 eV and below 2.20 eV", "formation_energy_in_r2scan_ev": 9.93, "correction_included_in_hse06_ev": 0.15, "bonds_of_the_added_Co": "O at 1.79, O at 1.81, O at 1.94, O at 1.99, O at 2.08 Å", "atoms_with_most_spin": [{"atom": "Co108", "spin": 1.89}], "other_minima": [{"uncorrected_energy_over_this_in_hse06_ev": 0.02, "unpaired_electrons": 4}], "unpaired_electrons_tried_in_either_method": [0, 2, 4], "starts": {"HSE06": 2, "r²SCAN": 23}, "largest_force_ev_per_angstrom": 0.035, "relaxed_positions_of_atoms_that_moved_over_0.15_angstrom": {"O5": [4.41, 3.47, 3.13], "O7": [8.23, 9.83, 9.69], "O9": [5.65, 8.75, 6.24], "O10": [7.61, 1.7, 10.38], "O12": [6.36, 5.01, 10.0], "O13": [4.01, 9.52, 11.32], "O14": [4.7, 1.38, 11.28], "O18": [6.34, 3.96, 0.94], "O20": [6.06, 3.57, 5.23], "O22": [4.59, 6.9, 8.31], "O24": [0.75, 10.11, 3.92], "O26": [-0.06, 10.24, 6.94], "O30": [10.38, 0.05, 9.44], "O32": [1.92, 2.68, 4.18], "O33": [6.86, 7.71, 10.34], "O35": [5.24, 6.1, 5.5], "O37": [10.44, 1.78, 3.07], "O40": [9.04, 10.14, 1.88], "O41": [8.57, 5.76, 10.96], "O45": [7.73, 2.38, 2.95], "O46": [9.77, 7.97, 6.37], "O48": [8.69, 4.83, 1.93], "O50": [7.3, 6.78, 7.6], "O52": [6.78, 4.17, 7.64], "O53": [5.42, 0.91, 2.92], "O54": [9.14, 5.12, 6.86], "O56": [9.93, 7.04, 8.8], "O59": [9.33, 8.26, 3.73], "O61": [6.71, 10.26, 1.08], "O62": [7.9, 7.5, 1.38], "O65": [4.73, 6.5, 11.43], "O67": [4.14, 3.85, 10.26], "O71": [5.55, 1.93, 8.86], "O72": [5.52, 10.09, 8.7], "Zr73": [6.79, 5.99, 0.43], "Zr78": [2.04, 3.55, 9.88], "Zr79": [5.95, 2.96, 10.7], "Zr80": [9.81, 9.11, 8.23], "Zr87": [8.15, 9.11, 0.15], "Zr91": [6.18, 8.14, 8.48], "Zr93": [1.13, 6.74, 9.33], "Zr94": [5.33, 2.91, 6.94], "Zr99": [10.5, 0.81, 4.98], "Zr105": [6.29, 3.93, 3.05], "Co108": [4.46, 5.49, 9.63]}}, {"charge": "−2", "unpaired_electrons": 3, "carriers": "on or beside the defect", "lowest_of_the_charges_tried_at_fermi_levels": "above 2.20 eV and below 4.83 eV", "formation_energy_in_r2scan_ev": 11.8, "correction_included_in_hse06_ev": 0.44, "bonds_of_the_added_Co": "O at 1.97, O at 1.98, O at 2.03, O at 2.08, O at 2.19 Å", "atoms_with_most_spin": [{"atom": "Co108", "spin": 2.71}], "other_minima": [{"uncorrected_energy_over_this_in_hse06_ev": 0.65, "unpaired_electrons": 1}], "unpaired_electrons_tried_in_either_method": [1, 3], "starts": {"HSE06": 2, "r²SCAN": 23}, "largest_force_ev_per_angstrom": 0.028, "relaxed_positions_of_atoms_that_moved_over_0.15_angstrom": {"O5": [4.4, 3.46, 3.16], "O7": [8.2, 9.79, 9.69], "O10": [7.62, 1.7, 10.36], "O12": [6.51, 4.94, 10.08], "O13": [4.0, 9.48, 11.35], "O14": [4.7, 1.33, 11.29], "O18": [6.31, 3.92, 0.99], "O20": [6.05, 3.57, 5.25], "O22": [4.56, 7.1, 8.23], "O24": [0.75, 10.1, 3.94], "O26": [-0.06, 10.23, 6.95], "O30": [10.37, 0.05, 9.45], "O32": [1.91, 2.65, 4.17], "O33": [6.87, 7.68, 10.36], "O35": [5.22, 6.11, 5.55], "O37": [10.43, 1.76, 3.07], "O40": [9.06, 10.13, 1.87], "O41": [8.68, 5.85, 10.97], "O43": [2.65, 5.44, 9.02], "O45": [7.73, 2.37, 2.96], "O46": [9.72, 7.98, 6.36], "O48": [8.66, 4.84, 1.91], "O50": [7.29, 6.77, 7.63], "O52": [6.75, 4.16, 7.66], "O53": [5.43, 0.9, 2.92], "O54": [9.12, 5.11, 6.87], "O56": [9.96, 7.03, 8.77], "O59": [9.32, 8.26, 3.75], "O61": [6.72, 10.25, 1.08], "O62": [7.91, 7.49, 1.4], "O65": [4.8, 6.51, 11.54], "O67": [4.12, 3.79, 10.28], "O71": [5.54, 1.92, 8.87], "O72": [5.51, 10.09, 8.68], "Zr73": [6.86, 5.94, 0.46], "Zr74": [5.46, 7.7, 4.24], "Zr76": [3.43, 6.32, 6.61], "Zr79": [5.9, 3.0, 10.7], "Zr80": [9.82, 9.1, 8.22], "Zr84": [7.44, 0.27, 2.89], "Zr87": [8.15, 9.08, 0.16], "Zr91": [6.23, 8.17, 8.51], "Zr99": [10.48, 0.8, 4.98], "Zr105": [6.28, 3.92, 3.07], "Co108": [4.47, 5.67, 9.73]}}, {"charge": "−3", "unpaired_electrons": 2, "carriers": "on or beside the defect", "lowest_of_the_charges_tried_at_fermi_levels": "above 4.83 eV", "formation_energy_in_r2scan_ev": 15.47, "correction_included_in_hse06_ev": 0.9, "bonds_of_the_added_Co": "O at 2.04, O at 2.10, O at 2.12, O at 2.17, O at 2.25 Å", "atoms_with_most_spin": [{"atom": "Co108", "spin": 2.09}, {"atom": "Zr91", "spin": -0.14, "from_the_added_atom_angstrom": 2.8, "bonds": "O at 1.96, O at 1.99, O at 2.02, O at 2.07, O at 2.78, O at 2.82 Å"}], "other_minima": [{"uncorrected_energy_over_this_in_hse06_ev": -0.03, "unpaired_electrons": 4, "carriers": "some trapped elsewhere in the film"}], "unpaired_electrons_tried_in_either_method": [0, 2, 4], "starts": {"HSE06": 2, "r²SCAN": 18}, "largest_force_ev_per_angstrom": 0.009, "relaxed_positions_of_atoms_that_moved_over_0.15_angstrom": {"O5": [4.38, 3.46, 3.24], "O7": [8.17, 9.64, 9.62], "O10": [7.65, 1.61, 10.38], "O12": [6.58, 4.93, 10.15], "O18": [6.28, 3.89, 1.03], "O20": [6.06, 3.55, 5.31], "O22": [4.35, 7.19, 8.11], "O30": [10.33, 0.05, 9.45], "O32": [1.88, 2.55, 4.14], "O33": [6.81, 7.7, 10.56], "O35": [5.21, 6.11, 5.54], "O37": [10.38, 1.77, 3.05], "O38": [8.1, 9.84, 7.23], "O40": [9.07, 10.15, 1.87], "O43": [2.62, 5.4, 8.99], "O46": [9.67, 7.97, 6.37], "O48": [8.64, 4.86, 1.92], "O50": [7.24, 6.83, 7.74], "O52": [6.67, 4.21, 7.71], "O53": [5.43, 0.9, 2.9], "O56": [9.99, 6.97, 8.72], "O59": [9.33, 8.27, 3.76], "O61": [6.73, 10.26, 1.06], "O62": [7.93, 7.5, 1.46], "O65": [4.8, 6.45, 11.62], "O67": [4.15, 3.81, 10.31], "O72": [5.53, 10.04, 8.69], "Zr73": [6.86, 5.94, 0.52], "Zr76": [3.38, 6.31, 6.53], "Zr79": [5.87, 3.02, 10.71], "Zr80": [9.8, 9.07, 8.18], "Zr84": [7.45, 0.28, 2.87], "Zr87": [8.14, 9.06, 0.16], "Zr91": [6.03, 8.03, 8.73], "Zr99": [10.5, 0.8, 4.98], "Zr105": [6.26, 3.92, 3.1], "Co108": [4.58, 5.81, 9.61]}}]}